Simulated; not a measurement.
{"material": "amorphous SiO₂/largely crystalline HfO₂ with an oxide layer of 50% Ra and 50% Zr, at 10.9×10¹⁴ cations/cm²", "family": "thinner and thicker dipole layers between amorphous silica and largely crystalline hafnia", "design": {"dopant": "Ra", "codopant": "Zr", "share": 50, "cations": 12}, "added_cations_1e14_per_cm2": {"Ra": 5.44, "Zr": 5.44}, "method": "Learned potentials made this structure. NEP89 quenched the two films, and PET-MAD relaxed them, and then, with every mass set to 25 u, melted the middle of the stack at 5000 K, held it at 3200 K for 4.5 ps, cooled it to 1400 K in 9 ps and then to 100 K, and relaxed it. r²SCAN at 500 eV (PAW, Γ point, dipole correction) then relaxed it for up to 12 steps, towards 0.12 eV/Å. Atoms tagged 0 stayed where the potentials put them, and those tagged 2 moved as one body. The undoped stacks' and crystalline oxides' values were calculated beforehand in the DFT code, with the same PAW files. A threshold shift is the vacuum step of a blank, which is the same stack with a layer of HfO₂, less this stack's. The blank's layer has as many cations as this one. What HSE06 adds to the blank is taken from a blank with eight. No cell was tested for whether bonds still join the silica to the hafnia.", "check_against_measurements": "At this dose the method failed its check. With La, Al and Y, mean shifts from the blank were 0.37 V off, where predicting no shift gives 0.29, though the three came out in the measured order. From the stack with no layer, which wasn't the check's zero, they were 0.20 V off. The measured values were interpolated or scaled from other doses, and the other elements and quantities are unchecked at this one. No measured shift was compared for Ra. No measured shift was compared for Zr.", "limits": "There is no silicon channel, gate metal or fixed charge, and the layer was put at the interface by hand. The potentials have no explicit long-range electrostatics. PET-MAD's energies favour large dipoles more than r²SCAN's do, so it probably exaggerates differences between layers. The slab's free faces can set its gap. The melt's height is fixed by an assumed volume for each oxide, which the added thickness mostly repeats.", "note": "This is one small glass. Its step scatters from glass to glass by 0.6 to 1.2 V, depending on the layer, so only the mean of many is a prediction. A state's shares are as the DFT code divides it among the atoms, and another division would give other shares.", "zero_of_the_shifts": "The blank only adds HfO₂ to HfO₂, which should shift nothing, yet its vacuum step lies 0.41 ± 0.05 V from that of the stack with no layer, for an unknown cause. So the zero of these shifts is unsure by about that much, and those from the blank were mostly more negative than the measured ones.", "threshold_shift_of_all_cells_V": {"mean": -0.946, "standard_error": 0.072, "cells": 127, "mean_from_the_stack_with_no_layer": -0.534}, "r2SCAN": {"vacuum_step_hafnia_less_silica_eV": -0.529, "slab_gap_eV": 3.499, "highest_filled_state_shares": {"O": 0.94, "Si": 0.0, "Hf": 0.06, "Zr": 0.0, "Ra": 0.0}, "lowest_empty_state_shares": {"O": 0.56, "Si": 0.01, "Hf": 0.12, "Zr": 0.03, "Ra": 0.28}, "threshold_shift_V": -1.418, "largest_force_left_eV_per_angstrom": 0.098, "dopants": {"Ra": {"effective_coordination_number": 6.07, "oxygen_bond_angstrom": 2.831, "share_of_its_oxygens_on_Si": 0.31, "share_of_its_oxygens_on_Hf": 0.5}, "Zr": {"effective_coordination_number": 4.91, "oxygen_bond_angstrom": 2.054, "share_of_its_oxygens_on_Si": 0.44, "share_of_its_oxygens_on_Hf": 0.28}}, "Si_O_Si_bridges": 42, "oxygens_on_one_Si": 12, "O_O_bonds": 0}, "structure_from_the_learned_potentials": {"cell_angstrom": [10.5, 10.5, 31.0], "elements": "O O O O O Si O Si O O O O Si O Si O Si O Si O O O O Si O Si Si Si O Si O O O Si O Si Si O Si Si O O Si O O Si O Si O O O O O O O Si Si O O O O Si O O O O O O Si O O Si O O O O Hf O Hf Hf Hf Hf O O O O O O O Hf O O O O O O Hf O Hf Hf O O O O O O Hf O O O O Hf O Hf O O O Hf O Hf O O O O Hf O O O O O Hf Hf Hf O O Hf Hf O O Hf O Hf Hf Hf Zr Zr Ra O O O O O Ra Ra Ra O O O O Zr O O Ra Zr O O Zr O O O O Ra Zr O", "tags": "111010001010100110011111111010010001111111010010001100111010000001000010112111222221212221211121221211112122112121212222221122122212111112112112111111111111111111111111111111", "positions_angstrom": [[4.009, 1.96, 10.026], [2.635, 7.738, 9.848], [6.878, 7.129, 12.521], [7.817, 4.798, 7.911], [0.701, 4.199, 11.875], [1.522, 1.25, 6.16], [5.402, 3.393, 7.654], [4.64, 0.647, 6.292], [6.4, 9.802, 12.836], [2.52, 8.545, 5.34], [3.908, 4.683, 9.669], [1.077, 5.396, 6.641], [4.378, 0.543, 9.318], [9.558, 6.74, 7.872], [8.636, 4.002, 6.755], [9.433, 1.058, 9.353], [3.682, 7.67, 11.075], [3.071, 0.876, 6.046], [10.462, 2.067, 8.514], [1.597, 7.979, 13.875], [0.123, 6.776, 11.781], [7.633, 6.73, 9.805], [4.974, 1.342, 12.324], [10.083, 5.326, 11.363], [10.032, 1.781, 11.825], [5.882, 5.174, 15.757], [6.113, 0.335, 11.652], [1.106, 8.886, 6.058], [5.228, 7.643, 10.544], [4.436, 5.568, 5.659], [0.708, 10.421, 5.598], [0.791, 2.776, 9.729], [4.964, 9.688, 5.658], [10.241, 6.297, 6.453], [1.336, 2.779, 5.555], [2.936, 8.927, 13.739], [4.384, 4.939, 11.167], [7.57, 1.036, 11.345], [3.756, 2.167, 11.616], [9.149, 0.69, 10.938], [3.541, 6.194, 11.801], [9.726, 5.11, 9.798], [2.011, 4.146, 6.187], [9.535, 9.722, 11.488], [1.316, 8.785, 7.684], [4.153, 4.334, 8.139], [2.173, 1.951, 11.91], [5.995, 3.208, 6.13], [0.04, 7.7, 5.675], [4.352, 5.691, 7.28], [8.682, 4.996, 12.091], [7.597, 5.609, 20.442], [7.597, 3.036, 6.024], [9.241, 5.176, 5.786], [3.004, 10.205, 9.265], [0.811, 2.663, 11.331], [6.515, 6.729, 10.976], [9.753, 3.099, 7.496], [5.965, 5.193, 11.14], [5.626, 4.54, 5.265], [3.855, 8.33, 7.579], [4.02, 8.399, 5.95], [4.667, 7.1, 5.213], [5.421, 1.825, 5.526], [1.115, 1.322, 7.706], [5.493, 10.33, 10.259], [2.792, 3.655, 7.54], [5.012, 0.698, 7.876], [2.661, 8.774, 8.602], [3.067, 4.83, 5.145], [3.987, 3.699, 12.102], [8.626, 5.834, 8.841], [4.365, 5.333, 16.31], [5.802, 3.07, 21.94], [2.29, 2.062, 25.853], [4.082, 8.1, 20.127], [4.024, 9.58, 21.689], [4.39, 0.285, 19.994], [7.54, 8.459, 25.426], [2.288, 5.873, 24.331], [0.539, 8.46, 25.429], [0.54, 3.209, 25.428], [7.54, 6.986, 24.038], [9.382, 0.275, 21.959], [0.539, 9.711, 23.844], [4.436, 3.164, 19.587], [0.54, 1.738, 24.039], [5.79, 7.314, 25.852], [0.54, 4.461, 23.846], [5.8, 6.845, 20.668], [9.287, 9.753, 25.8], [5.871, 6.112, 18.613], [2.31, 5.609, 22.197], [0.496, 8.364, 20.105], [9.288, 2.062, 25.852], [9.314, 5.592, 22.209], [4.04, 8.459, 25.43], [7.538, 1.737, 24.038], [5.789, 1.707, 20.453], [5.789, 5.873, 24.33], [7.304, 3.162, 19.702], [2.341, 3.088, 21.687], [5.757, 5.608, 22.227], [9.234, 6.265, 18.536], [2.289, 7.313, 25.855], [9.222, 8.312, 22.06], [5.788, 0.624, 24.328], [9.289, 7.312, 25.854], [5.796, 8.422, 21.963], [0.554, 5.795, 20.377], [4.037, 4.459, 23.847], [0.535, 9.488, 21.832], [7.539, 9.71, 23.843], [2.323, 6.954, 20.586], [4.037, 9.709, 23.845], [5.783, 0.442, 22.174], [2.287, 9.754, 25.803], [2.288, 0.624, 24.329], [0.54, 6.987, 24.039], [9.289, 0.624, 24.327], [5.789, 2.063, 25.853], [5.788, 4.505, 25.805], [7.181, 0.298, 19.982], [9.354, 3.808, 17.792], [7.539, 3.209, 25.429], [4.039, 1.737, 24.04], [2.34, 8.318, 22.024], [4.039, 6.986, 24.042], [7.537, 4.46, 23.845], [2.286, 4.504, 25.806], [7.658, 4.107, 21.814], [9.29, 5.874, 24.33], [7.548, 9.569, 21.677], [2.593, 10.417, 14.177], [0.533, 3.39, 19.751], [0.643, 4.951, 18.439], [3.988, 4.148, 21.784], [9.289, 4.502, 25.802], [2.193, 0.277, 21.991], [7.651, 4.839, 18.5], [5.79, 9.755, 25.802], [0.566, 4.125, 21.7], [9.277, 6.957, 20.608], [4.039, 3.209, 25.43], [1.003, 0.676, 15.271], [7.872, 5.568, 13.752], [2.321, 1.523, 19.14], [7.52, 8.118, 20.095], [6.641, 6.646, 15.485], [9.017, 7.304, 14.125], [4.233, 8.285, 14.54], [10.152, 9.927, 14.366], [7.702, 1.337, 14.501], [10.184, 8.079, 16.664], [5.657, 8.928, 17.973], [2.308, 3.8, 17.807], [1.346, 10.356, 16.966], [6.694, 4.255, 16.82], [8.804, 3.998, 14.597], [10.15, 3.522, 15.894], [0.509, 5.373, 16.374], [6.856, 9.545, 15.628], [2.436, 5.147, 14.386], [3.906, 4.89, 18.351], [2.338, 6.282, 18.521], [3.391, 8.837, 12.145], [10.215, 8.413, 12.953], [3.993, 5.603, 20.348], [9.674, 1.556, 16.162], [6.074, 4.577, 14.254], [1.297, 2.723, 15.033], [9.292, 1.469, 19.201], [6.22, 8.363, 14.261], [9.307, 3.062, 21.744]]}, "structure_after_r2SCAN": {"cell_angstrom": [10.5, 10.5, 31.0], "elements": "O O O O O Si O Si O O O O Si O Si O Si O Si O O O O Si O Si Si Si O Si O O O Si O Si Si O Si Si O O Si O O Si O Si O O O O O O O Si Si O O O O Si O O O O O O Si O O Si O O O O Hf O Hf Hf Hf Hf O O O O O O O Hf O O O O O O Hf O Hf Hf O O O O O O Hf O O O O Hf O Hf O O O Hf O Hf O O O O Hf O O O O O Hf Hf Hf O O Hf Hf O O Hf O Hf Hf Hf Zr Zr Ra O O O O O Ra Ra Ra O O O O Zr O O Ra Zr O O Zr O O O O Ra Zr O", "tags": "111010001010100110011111111010010001111111010010001100111010000001000010112111222221212221211121221211112122112121212222221122122212111112112112111111111111111111111111111111", "positions_angstrom": [[4.033, 1.974, 10.014], [2.63, 7.744, 9.844], [6.898, 7.156, 12.453], [7.817, 4.798, 7.911], [0.73, 4.23, 11.843], [1.522, 1.25, 6.16], [5.402, 3.393, 7.654], [4.64, 0.647, 6.292], [6.474, 9.847, 12.836], [2.52, 8.545, 5.34], [3.868, 4.679, 9.657], [1.077, 5.396, 6.641], [4.399, 0.545, 9.331], [9.558, 6.74, 7.872], [8.636, 4.002, 6.755], [9.434, 1.074, 9.351], [3.691, 7.697, 11.07], [3.071, 0.876, 6.046], [10.462, 2.067, 8.514], [1.706, 7.932, 13.901], [0.078, 6.797, 11.796], [7.626, 6.752, 9.755], [5.006, 1.372, 12.316], [10.092, 5.342, 11.345], [10.055, 1.822, 11.818], [6.19, 5.172, 15.796], [6.158, 0.361, 11.66], [1.106, 8.886, 6.058], [5.217, 7.664, 10.49], [4.436, 5.568, 5.659], [0.708, 10.421, 5.598], [0.811, 2.776, 9.71], [4.964, 9.688, 5.658], [10.241, 6.297, 6.453], [1.336, 2.779, 5.555], [3.037, 8.89, 13.761], [4.383, 4.962, 11.137], [7.594, 1.1, 11.338], [3.783, 2.187, 11.607], [9.169, 0.729, 10.95], [3.561, 6.215, 11.787], [9.759, 5.126, 9.764], [2.011, 4.146, 6.187], [9.566, 9.762, 11.478], [1.316, 8.785, 7.684], [4.153, 4.334, 8.139], [2.199, 1.964, 11.886], [5.995, 3.208, 6.13], [0.04, 7.7, 5.675], [4.352, 5.691, 7.28], [8.656, 4.977, 11.99], [8.046, 5.665, 20.458], [7.597, 3.036, 6.024], [9.241, 5.176, 5.786], [3.024, 10.205, 9.258], [0.836, 2.695, 11.319], [6.512, 6.759, 10.936], [9.753, 3.099, 7.496], [5.959, 5.217, 11.067], [5.626, 4.54, 5.265], [3.855, 8.33, 7.579], [4.02, 8.399, 5.95], [4.667, 7.1, 5.213], [5.421, 1.825, 5.526], [1.115, 1.322, 7.706], [5.524, 10.35, 10.268], [2.792, 3.655, 7.54], [5.012, 0.698, 7.876], [2.661, 8.774, 8.602], [3.067, 4.83, 5.145], [4.026, 3.721, 12.093], [8.626, 5.834, 8.841], [4.687, 5.219, 16.366], [6.25, 3.124, 21.993], [2.745, 2.121, 25.867], [4.513, 8.152, 20.15], [4.48, 9.622, 21.695], [4.871, 0.34, 20.028], [7.995, 8.518, 25.44], [2.743, 5.932, 24.345], [0.994, 8.519, 25.443], [0.995, 3.268, 25.442], [7.995, 7.045, 24.052], [9.838, 0.326, 21.994], [0.994, 9.77, 23.858], [4.884, 3.224, 19.664], [0.995, 1.797, 24.053], [6.246, 7.373, 25.866], [0.995, 4.52, 23.86], [6.244, 6.894, 20.678], [9.742, 9.812, 25.814], [6.298, 6.133, 18.624], [2.755, 5.672, 22.224], [0.959, 8.367, 20.137], [9.744, 2.121, 25.866], [9.764, 5.654, 22.221], [4.495, 8.518, 25.444], [7.994, 1.796, 24.052], [6.261, 1.771, 20.493], [6.244, 5.932, 24.344], [7.732, 3.226, 19.716], [2.77, 3.162, 21.685], [6.206, 5.672, 22.241], [9.663, 6.314, 18.535], [2.744, 7.372, 25.869], [9.685, 8.361, 22.064], [6.243, 0.683, 24.342], [9.744, 7.371, 25.868], [6.252, 8.483, 21.962], [0.997, 5.795, 20.381], [4.492, 4.518, 23.861], [0.978, 9.551, 21.852], [7.994, 9.769, 23.857], [2.743, 7.005, 20.609], [4.492, 9.768, 23.859], [6.263, 0.502, 22.199], [2.742, 9.813, 25.817], [2.744, 0.683, 24.343], [0.995, 7.046, 24.053], [9.744, 0.683, 24.341], [6.244, 2.122, 25.867], [6.244, 4.564, 25.819], [7.65, 0.356, 19.986], [9.757, 3.871, 17.756], [7.994, 3.268, 25.443], [4.494, 1.796, 24.054], [2.779, 8.379, 22.046], [4.494, 7.044, 24.056], [7.992, 4.519, 23.859], [2.741, 4.563, 25.82], [8.097, 4.153, 21.835], [9.745, 5.932, 24.344], [8.02, 9.641, 21.676], [2.729, 10.357, 14.315], [0.845, 3.392, 19.775], [1.064, 4.93, 18.45], [4.428, 4.2, 21.799], [9.744, 4.561, 25.816], [2.652, 0.339, 22.016], [8.069, 4.895, 18.526], [6.245, 9.814, 25.816], [0.965, 4.15, 21.713], [9.734, 7.001, 20.61], [4.494, 3.267, 25.444], [1.097, 0.787, 15.286], [7.993, 5.702, 13.676], [2.731, 1.581, 19.32], [7.974, 8.169, 20.123], [6.789, 6.679, 15.443], [8.965, 7.511, 14.09], [4.369, 8.202, 14.444], [10.377, 9.938, 14.364], [7.61, 1.73, 14.446], [10.836, 8.022, 16.675], [6.166, 9.117, 18.156], [2.723, 3.822, 17.915], [1.319, 10.628, 17.084], [7.119, 4.307, 16.806], [9.103, 4.294, 14.517], [10.394, 3.67, 15.809], [0.939, 5.389, 16.361], [6.814, 9.754, 15.644], [2.82, 5.196, 14.42], [4.306, 4.931, 18.415], [2.736, 6.328, 18.541], [3.389, 8.875, 12.123], [10.292, 8.496, 12.972], [4.426, 5.668, 20.382], [9.749, 1.74, 15.935], [6.327, 4.519, 14.296], [1.516, 2.796, 14.988], [9.711, 1.48, 18.906], [6.383, 8.466, 14.319], [9.726, 3.114, 21.874]]}, "run_times": ["melt and quench of 2 cells with the learned potential PET-MAD, 64 runs (174 atoms): 2,303 to 6,166 s each on 4 vCPUs (AMD EPYC, Intel Xeon).", "r²SCAN relaxation, 127 runs (174 atoms): 258 to 2,136 s each on 16 vCPUs (AMD EPYC, Intel Xeon).", "HSE06 single point, 4 runs (174 atoms): 678 to 1,135 s each on 16 vCPUs (AMD EPYC)."]}